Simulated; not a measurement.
{"formula": "Na2Ni(C5O5)2·6H2O", "space_group": "P-1", "property": "Bader charges", "method": {"name": "r²SCAN+U+rVV10 (U = 2.4 eV on Ni), with Bader's analysis of the density", "program": "our DFT code", "known_error": "In our tests on over 100 crystals, our DFT code's and VASP's mean charges of an element differed by 0.01 e in the median, and by about 0.3 e at most, in perchlorates, where our DFT code's match a calculation with all the electrons."}, "notes": ["Sites are numbered by element in the order of the structure's list, and are given only where an element's atoms differ by 0.05 e or more.", "A Bader charge is not an oxidation state: in a salt it's usually smaller, and in an alloy it also counts how the atoms share the space.", "Our own script averages the atoms' charges, and gives any maximum of the density on a bond between two like atoms of a non-metal or metalloid to those atoms.", "The remaining notes are on the crystal's structure and ground state.", "In our tests on oxides of divalent Mn or Ni, the gap in r²SCAN with a U was mostly too narrow, by up to 1.8 eV.", "r²SCAN+U+rVV10 can choose the wrong magnetic order, or give one to a crystal that really has none."], "caution": "The crystal's structure or ground state is in some doubt; see the notes after the results.", "structure": {"cell": {"a": 6.747, "b": 7.851, "c": 8.538, "alpha": 101.85, "beta": 111.25, "gamma": 97.2}, "sites": [["Na", "2i", 0.2436, 0.0065, 0.4953], ["Ni", "1a", 0, 0, 0], ["H", "2i", 0.1384, 0.3221, 0.595], ["H", "2i", 0.1321, 0.2496, 0.7509], ["H", "2i", 0.2822, 0.8739, 0.808], ["H", "2i", 0.3073, 0.8146, 0.0465], ["H", "2i", 0.3186, 0.7383, 0.6615], ["H", "2i", 0.4159, 0.0213, 0.1311], ["C", "2i", 0.1856, 0.318, 0.252], ["C", "2i", 0.1893, 0.3505, 0.093], ["C", "2i", 0.258, 0.4882, 0.385], ["C", "2i", 0.28, 0.5372, 0.1227], ["C", "2i", 0.3264, 0.6259, 0.3072], ["O", "2i", 0.0922, 0.215, 0.6251], ["O", "2i", 0.1217, 0.1636, 0.261], ["O", "2i", 0.118, 0.2289, 0.9518], ["O", "2i", 0.264, 0.5146, 0.5354], ["O", "2i", 0.2884, 0.9357, 0.034], ["O", "2i", 0.3065, 0.6074, 0.0125], ["O", "2i", 0.3464, 0.8651, 0.722], ["O", "2i", 0.4059, 0.7857, 0.3819]], "relaxed_in": "r²SCAN+U+rVV10 (U = 2.4 eV on Ni)", "starting_structure": "a measured one from the Crystallography Open Database"}, "values": {"mean_charges_e": {"Na": 0.9, "Ni": 1.38, "H": 0.64, "C": 0.89, "O": -1.23}, "charges_of_unlike_sites_e": {"C1": 0.84, "C2": 0.82, "C3": 0.92, "C4": 0.94, "C5": 0.95, "O1": -1.28, "O2": -1.21, "O3": -1.21, "O4": -1.21, "O5": -1.28, "O6": -1.19, "O7": -1.26, "O8": -1.24}, "mean_basin_volumes_Å3": {"Na": 8.6, "Ni": 9.0, "H": 1.8, "C": 7.3, "O": 17.5}}, "ground_state": {"method": "r²SCAN+U+rVV10", "program": "our DFT code", "energy_above_hull_meV_per_atom": 163, "magnetic_order": "ferromagnetic", "kind_of_order_is_decided_in_this_method": false}, "notes_on_the_results": {"notes": ["The remaining notes are on the crystal's structure and ground state.", "The magnetic order is undecided, since the lowest states are too close to rank with confidence."]}, "run_times": {"this_property": ["Our DFT code, r²SCAN+U+rVV10 single point with Bader charges (41 atoms, 120 k-points, spin-polarised): 94 s on 16 vCPUs (AMD EPYC)."]}}